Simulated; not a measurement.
{"formula": "V2MoCo", "space_group": "P4/mmm", "property": "electric field gradients and quadrupole couplings", "method": {"name": "r²SCAN", "program": "dft", "known_error": "In our tests on 74 crystals, none a known magnet or with a U, 83 quadrupole couplings lay typically 10% from the measured ones, but small ones can be far off, and in four salts with nearly degenerate d orbitals Fe's Mössbauer splittings were mostly 1.6 to 3 times too large."}, "notes": ["The gradients are for atoms at rest. Vzz is the tensor's principal value of largest size. A coupling is the size of eQVzz/h, for the isotope's tabulated quadrupole moment Q (Stone, IAEA, INDC(NDS)-0833, 2021).", "The gradients are those of the magnetic state, whose order, uneven filling of the orbitals or slight distortion can give a site a gradient or an asymmetry that the structure's symmetry forbids. Where it makes a site's atoms differ, the largest is given. An NQR line leaves out the hyperfine field of that order, which would split it.", "The remaining notes are on the crystal's structure and ground state.", "r²SCAN puts the magnetic metals Cr, Fe and Co too low in energy beside many of their compounds, so one that has been made can seem unstable, most of all where that element is among its competing phases.", "r²SCAN can give a metal moments that are too large, or that the real one lacks, and can choose the wrong order."], "caution": "Some of these results are doubtful; see the notes after them.", "structure": {"cell": {"a": 4.18, "c": 3.012}, "sites": [["V", "2e", 0, 0.5, 0.5], ["Mo", "1a", 0, 0, 0], ["Co", "1c", 0.5, 0.5, 0]], "relaxed_in": "r²SCAN", "starting_structure": "a calculated one from the Alexandria database"}, "values": {"sites": {"V": {"Vzz_1e21_V_per_m2": 1.2, "asymmetry": 0.04, "Vzz_axis": "at right angles to c", "isotope": "51V", "quadrupole_coupling_size_MHz": 1.51, "highest_NQR_line_MHz": 0.324}, "Mo": {"Vzz_1e21_V_per_m2": -5.8, "asymmetry": 0.0, "isotope": "95Mo", "quadrupole_coupling_size_MHz": 3.09, "highest_NQR_line_MHz": 0.926}, "Co": {"Vzz_1e21_V_per_m2": 2.33, "asymmetry": 0.0, "isotope": "59Co", "quadrupole_coupling_size_MHz": 23.7, "highest_NQR_line_MHz": 5.08}}}, "ground_state": {"method": "r²SCAN", "program": "dft", "energy_above_hull_meV_per_atom": 40, "magnetic_order": "ferromagnetic"}, "notes_on_the_results": {"notes": ["Among the atoms of V, Vzz lies along 2 different directions.", "By Löwdin's projections, V's d orbitals hold 3.94 electrons, and dxy + dx²−y² − (dxz + dyz)/2 − dz² is +0.11, with z along the axis of Vzz. These counts move charge from anions to cations, so they compare only between sites with like neighbours, and to about 0.03 electron. A positive imbalance makes Vzz more positive, but uneven p orbitals, which aren't counted, often outweigh it.", "At Mo and Co, a coarser mesh of k-points may change the gradient by up to a quarter, or by 0.04 × 10²¹ V/m² where it is small."]}, "run_times": {"this_property": ["r²SCAN single point with electric field gradients, 2 runs (4 atoms, spin-polarised): 34 s (7,200 k-points) and 49 s (18,772 k-points) on 16 vCPUs (AMD EPYC).", "r²SCAN single point (4 atoms, 4,096 k-points, spin-polarised): 63 s on 4 vCPUs (AMD EPYC).", "Together these used 26 vCPU-minutes."]}}